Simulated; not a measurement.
{"formula": "PtV4S8", "space_group": "P6_3/mmc", "property": "band gap", "method": {"name": "HSE06, without phonons or spin–orbit coupling", "program": "dft", "known_error": "In our tests HSE06 left no gap in two magnets that are measured to have one of about 1 eV or more."}, "notes": ["The calculation keeps the crystal's symmetry, so it could miss a gap that needs orbitals or charges to order, or atoms to pair.", "The remaining notes are on the crystal's structure and ground state.", "Without a U, r²SCAN can turn an insulating sulfide or selenide with moments into a metal, as r²SCAN did GaV₄S₈ in our tests, though most such metals had no gap in HSE06 either.", "r²SCAN can give a metal moments that are too large, or that the real one lacks, and can choose the wrong order."], "caution": "Some of these results are doubtful; see the notes after them.", "values": {"band_gap_eV": 0.0, "sizes_of_the_largest_moments_within_atomic_spheres_μB": {"V": 1.32}}, "structure": {"cell": {"a": 6.422, "c": 11.978}, "sites": [["Pt", "2a", 0, 0, 0], ["V", "2b", 0, 0, 0.25], ["V", "6h", 0.4894, 0.9788, 0.25], ["S", "4f", "1/3", "2/3", 0.1222], ["S", "12k", 0.168, 0.336, 0.6308]], "relaxed_in": "r²SCAN", "starting_structure": "a guess, made by putting other elements into a known structure and scaling its cell"}, "ground_state": {"method": "r²SCAN", "program": "dft", "energy_above_hull_meV_per_atom": 104, "band_gap_eV": 0.0, "band_gap_with_spin_orbit_eV": 0.0, "magnetic_order": "antiferromagnetic"}, "notes_on_the_results": {"notes": ["HSE06's run for the gap ends with other moments than the ground state's: the moment on one V goes from 0.14 to 0.44 μB.", "The remaining notes are on the crystal's structure and ground state.", "Another structure of this formula, one built by analogy in space group P-1, lies 49 meV per atom below the crystal."]}, "run_times": {"this_property": ["HSE06 single point with band energies, 2 runs (26 atoms, 75 k-points, bands at 9 k-points, spin-polarised): 4.6 to 4.8 min each on 32 vCPUs (Intel Xeon).", "PBEsol+U single point, 3 runs (26 atoms, 18 k-points, spin-polarised): 24 s to 4.0 min each on 4 vCPUs (Intel Xeon), summing to 5.3 min.", "PBEsol+U search for the lowest filling of the orbitals (26 atoms, 18 k-points, spin-polarised, light settings): 24 min on 4 vCPUs (Intel Xeon).", "PBEsol+U single point (26 atoms, 18 k-points, spin-polarised): 3.0 min on 4 vCPUs (Intel Xeon).", "Together these used 7.2 vCPU-hours."]}}